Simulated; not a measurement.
{"formula": "Nb4SnC2As", "space_group": "P-6m2", "property": "optical response and colour of a metal", "method": {"name": "r²SCAN", "program": "dft", "known_error": "In our tests on 21 metals, its reflectance near 633 nm missed the measured one by 4 percentage points in the median, but by 19 to 28 in copper, TiN and AuAl₂, and in an earlier test by 38 in VN."}, "notes": ["The spectrum is that of independent particles, without local fields or spin–orbit coupling. The free electrons' damping isn't calculated, but taken as 0.1 eV. The transitions between bands are smeared by 0.1 eV, and their lifetimes, which would smooth peaks and dips, are left out.", "A reflectance is a flat surface's at normal incidence, and the colour is that of its mirror reflection in daylight. They and ε are means over polarisations. The film is free-standing and has that mean ε, and the sunlight is AM1.5G. The sphere is far smaller than the wavelength, and a value for a range is a mean over photon energy.", "The lowest plasmon is taken as the first energy at which ε₁ rises through zero with an ε₂ under 2, or under 5 if that zero is sharp. The strongest peak of energy loss can lie far higher. Over 8 eV ε₁ often grazes zero, so the plasmon can be many eV wide, and another zero could have counted. Its energy hasn't been tested against measurement.", "The remaining notes are on the crystal's structure and ground state.", "r²SCAN puts grey tin, the reference for Sn, about 0.1 eV per atom too far below white tin, the metal (against the real difference in Mehl et al., arXiv:2010.07168). So a metal's formation energy can be about 0.1 eV too high for each Sn atom, as our fit to measured intermetallics also finds, with a wide scatter. That changes its energy above the hull only where elemental Sn is a competing phase."], "structure": {"cell": {"a": 3.305, "c": 12.823}, "sites": [["Nb", "2g", 0, 0, 0.3557], ["Nb", "2h", "1/3", "2/3", 0.1793], ["Sn", "1a", 0, 0, 0], ["C", "2i", "2/3", "1/3", 0.2647], ["As", "1d", "1/3", "2/3", 0.5]], "relaxed_in": "r²SCAN", "starting_structure": "a calculated one from the Open Quantum Materials Database"}, "values": {"unscreened_plasma_energy_of_free_electrons_eV": 4.76, "least_unscreened_plasma_energy_over_polarisations_eV": 3.45, "polarisation_of_plasmon_and_onset": "across c", "lowest_plasmon_eV": 20.62, "interband_onset_eV": null, "reflectance_percent": {"450 nm": 45, "550 nm": 53, "633 nm": 52, "650 nm": 53}, "permittivity_at_633_nm": {"ε1": 0.06, "ε2": 21}, "interband_ε2": {"0.5 eV": 64, "0.75 eV": 57, "1 eV": 29, "1.25 eV": 27, "1.5 eV": 27, "2 eV": 20, "3 eV": 14, "5 eV": 12}, "colour_CIELAB": {"L*": 77, "a*": -3, "b*": 6, "C*": 7}, "sunlight_absorbed_by_an_opaque_piece_percent": 42, "daylight_through_a_10_nm_film_percent": 23, "width_of_hyperbolic_range_eV": 0.0, "absorption_of_a_small_sphere_in_water_um2_per_um3": {"400 to 700 nm": 14, "700 to 1350 nm": 5.5}, "mean_interband_ε2_from_800_to_2500_nm": 39}, "ground_state": {"method": "r²SCAN", "program": "dft", "energy_above_hull_meV_per_atom": 5, "magnetic_order": "none"}, "notes_on_the_results": {"notes": ["The free electrons' plasma energy is 4.76 eV (5.3 across c and 3.4 along c). The plasmon is given for light polarised across c, where the crystal conducts best. That polarisation's ε₁ first rises through zero at 1.80 eV, but with an ε₂ of 15 that is too damped to count as a plasmon. The lowest zero that is sharp, or has little loss, is the plasmon at 20.62 eV.", "Up to 8 eV, the mean ε₂ of the transitions between bands has a local peak of 63 at 0.6 eV. For light polarised across c, the ε₂ of the transitions between bands is already over 1 at 0.3 eV, the lowest energy that is looked at, so no onset is given. A clear window, in which it stays under 1 just above the plasmon, is looked for only where the plasmon lies under 5 eV.", "At 633 nm, by axis, ε is 2.7 + 15i across c and −5.2 + 33i along c. Depending on the polarisation, it reflects 46% across c and 64% along c, a contrast of 18 points.", "The absorption of a small sphere of it in water has no strong, clear peak between 0.5 and 5 eV, but rises to 40 μm² per μm³ by 5 eV. The sphere's plasmon needs ε₁ near −3.5 and a small ε₂.", "From 1.82 eV to 3.46 eV, ε₁ is negative for one polarisation and positive for another, and that is the widest of several such stretches. But to count as hyperbolic it has to be larger in size than ε₂ in both, and no such range is 0.05 eV wide. Within that stretch it comes nearest at 2.20 eV, where ε is 5.9 + 16i across c and −9.4 + 25i along c."]}, "run_times": {"this_property": ["r²SCAN single point with independent-particle optics (8 atoms, 676 k-points, 104 bands, k·p interpolation between the k-points): 69 s on 4 vCPUs (AMD EPYC)."]}}